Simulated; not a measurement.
{"formula": "Cd3BeTe4", "space_group": "P-43m", "property": "point defect", "of": {"defect": "Li on Cd's site"}, "method": {"name": "HSE06 supercell at one k-point, with the atoms held where r²SCAN+rVV10 left them after a search in PBEsol, and corrected for its size", "program": "VASP 6.6.1, with our DFT code for the band gap and the permittivities, and pydefect 0.10.1 for the correction"}, "notes": ["Charges from +1 to −1 were calculated, in a supercell of 48 atoms whose images lie 10.9 Å apart. There, at one mean-value k-point, away from Γ, VASP relaxed nine defect structures with PBEsol, and then, with r²SCAN+rVV10, the best at each charge that the defect held. A relaxation stops, often at its first step in the second functional, once it is predicted to gain under 4 meV more in the first or 8 meV in the second, and that gain is counted. One that runs out of steps may have up to 50 meV left. The size correction (after Kumagai and Oba) uses a static permittivity of 10.2.", "Only the nearest neighbours are listed, so longer bonds may be left out.", "A shallow level's depth isn't the hybrid's own, since the model takes its mass and permittivity from the study in r²SCAN.", "The remaining notes are on the crystal's structure and ground state.", "The gap in r²SCAN+rVV10 is typically 20 to 30% too narrow, by our tests.", "With spin–orbit coupling a gap in r²SCAN+rVV10 is usually too narrow, so it needn't be nearer the real one than the gap without."], "values": {"host_band_gap_eV": 2.1, "stable_charges": [0, -1], "transition_levels": [{"charges": "0/-1", "above_valence_band_eV": 0.13, "below_conduction_band_eV": 1.97, "kind": "shallow acceptor"}]}, "structure": {"cell": {"a": 6.294}, "sites": [["Cd", "3c", 0, 0.5, 0.5], ["Be", "1a", 0, 0, 0], ["Te", "4e", 0.2278, 0.2278, 0.2278]], "relaxed_in": "r²SCAN+rVV10", "starting_structure": "a calculated one, made by putting other elements into a structure from the Materials Project or the Crystallography Open Database and relaxing it with the learned potential PET-OMat"}, "ground_state": {"method": "r²SCAN+rVV10", "program": "our DFT code", "energy_above_hull_meV_per_atom": 30, "magnetic_order": "none"}, "notes_on_the_results": {"notes": ["VASP then ran HSE06 on two of the defect's structures and on the perfect cell, with the atoms held. Those are the states that were stable in r²SCAN or might become so, and the hybrid hasn't tested any other charge. The valence-band top is the perfect cell's highest level, moved by r²SCAN's step from its k-point to the true top, and the gap of 2.1 eV is HSE06's by our DFT code. These values leave out spin–orbit coupling, which narrows the ground state's gap by 0.26 eV.", "As the Fermi level rises through the gap, the defect's charge goes from 0 to −1. (0/−1) is shallow: no deeper state of its hole was found, and a hydrogen-like model with a calculated band mass of 0.98 free-electron masses binds it by roughly 0.13 eV. No positive state was found to be stable in the gap.", "Counting from the valence-band top, the study from r²SCAN+rVV10's energies, in the same gap, has (0/−1) shallow, about 0.13 eV from the valence-band top by a hydrogen-like model.", "At a charge of −1, it has 4 Te at 2.72 Å, where Cd had 4 Te at 2.82 Å."], "on_the_method": {"known_error": "Only two deep acceptors' levels were checked, which were 0.06 and 0.13 eV deeper than measured."}}, "run_times": {"this_property": ["Our DFT code, r²SCAN single point, 2 runs (8 atoms): 6 s (54 k-points) and 12 s (256 k-points) on 4 vCPUs (AMD EPYC).", "Our DFT code, r²SCAN single point with band energies, 2 runs (8 atoms, 54 k-points): 6 s (bands at 8 k-points) and 7 s (bands at 19 k-points) on 4 vCPUs (AMD EPYC).", "Our DFT code, HSE06 single point with band energies (8 atoms, 54 k-points, bands at 2 k-points): 37 s on 16 vCPUs (AMD EPYC).", "Our DFT code, r²SCAN single point with band energies (8 atoms, 5×5×5 k-mesh, bands at 4 k-points): 9 s on 4 vCPUs (AMD EPYC).", "Our DFT code, r²SCAN DFPT Γ-point phonons, permittivity and Born charges with their ground state (8 atoms, 54 k-points, 6×6×6 k-mesh for the density and further k-points of its own for the field's response): 1.8 min on 4 vCPUs (AMD EPYC).", "pydefect, finite-size charge corrections, 10 runs: 2 to 4 s each on 4 vCPUs (AMD EPYC), summing to 29 s.", "Its runs, timed or not, include those on the perfect crystal, and the semilocal search for the defect's structures."]}}